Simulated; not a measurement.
{"formula": "Si2ON2", "space_group": "Cmc2_1", "property": "point defect", "of": {"defect": "N on Si's site"}, "method": {"name": "r²SCAN supercell at one k-point, searched from several starting structures in PBEsol, corrected for its size, and set against HSE06's band edges, with the energies of the states that are stable or nearly so from a larger supercell of 160 atoms", "program": "VASP 6.6.1, with our DFT code for the band edges and the permittivity, and pydefect 0.10.1 for the correction", "known_error": "This sort of defect wasn't checked systematically, but donors' levels deeper than 0.1 eV were 0.4 eV from measured ones on average, and anion vacancies' 0.6 eV; formation energies were 0.5 eV off for Schottky and Frenkel pairs, nearly all in halides, and a like calculation of neutral oxygen vacancies was 0.8 eV off; those tests had no larger supercell."}, "notes": ["Charges from +1 to −3 were calculated, in a supercell of 80 atoms whose images lie 10.5 Å apart. There, at one mean-value k-point, away from Γ, VASP relaxed 28 defect structures with PBEsol, and then, with r²SCAN, the best at each charge that the defect held. A relaxation stops, often at its first step in the second functional, once it is predicted to gain under 4 meV more in the first or 8 meV in the second, and that gain is counted. One that runs out of steps may have up to 50 meV left. The size correction (after Kumagai and Oba) uses a static permittivity of 5.3 to 6.4 by axis.", "N₂ and O₂ are taken as no richer than at 1000 K and 1 bar, and all else is at 0 K.", "The remaining notes are on the crystal's structure and ground state.", "The gap in r²SCAN is typically 20 to 30% too narrow, by our tests."], "caution": "Some of these results are doubtful; see the notes after them.", "values": {"host_band_gap_eV": 6.61, "stable_charges": null, "transition_levels": [{"charges": "+1/0", "above_valence_band_eV": 2.05, "below_conduction_band_eV": 4.56}, {"charges": "0/-1", "above_valence_band_eV": 3.36, "below_conduction_band_eV": 3.24}, {"charges": "-1/-2", "above_valence_band_eV": 3.73, "below_conduction_band_eV": 2.88}, {"charges": "-2/-3", "above_valence_band_eV": 4.59, "below_conduction_band_eV": 2.02}], "formation_energy_with_fermi_level_at_valence_band_top_eV": {"+1": 8.33, "0": 10.38, "-1": 13.74, "-2": 17.47, "-3": 22.05}, "formation_energy_with_fermi_level_in_mid_gap_eV": 10.38, "growth_for_these_energies": {"favours_the_defect": "most", "chemical_potentials_from_elements_at_0_K_eV": {"N": -1.03, "Si": -1.71}, "in_equilibrium_with": ["N₂ gas at 1000 K and 1 bar", "solid SiO₂ from the Materials Project"]}, "opposite_growth": {"chemical_potentials_from_elements_at_0_K_eV": {"N": -2.31, "Si": 0.0}, "in_equilibrium_with": ["elemental Si", "solid SiO₂ from the Materials Project"], "adds_to_formation_energy_eV": 2.99}, "unpaired_electrons": {"+1": 0, "0": 1, "-1": 0, "-2": 1, "-3": 0}, "capture_of_a_carrier": {"charge_before": -1, "captures": "hole", "zero_phonon_line_eV": 3.36, "relaxation_energy_eV": 1.71, "mean_phonon_energy_meV": 52, "huang_rhys_factor": null, "classical_barrier_to_nonradiative_capture_eV": 0.4, "emission_peak_if_radiative_eV": 1.65, "emission_width_at_300_K_eV": 0.8}}, "structure": {"cell": {"a": 8.885, "b": 5.501, "c": 4.856}, "sites": [["Si", "8b", 0.1768, 0.1506, 0], ["O", "4a", 0, 0.2108, 0.0513], ["N", "8b", 0.2183, 0.1241, 0.6552]], "relaxed_in": "r²SCAN", "starting_structure": "a measured one from the Crystallography Open Database"}, "ground_state": {"method": "r²SCAN", "program": "our DFT code", "energy_above_hull_meV_per_atom": 0, "magnetic_order": "none"}, "notes_on_the_results": {"notes": ["Aligned by the mean electrostatic potential, HSE06's valence-band top lies 0.71 eV below r²SCAN's, and its conduction-band bottom 0.27 eV above r²SCAN's, whose gap is 5.63 eV with the supercell's settings. Unless it is said below, a deep level stays put while those edges move, so its depth changes by that edge's shift.", "With r²SCAN, VASP also relaxed the states that are stable or nearly so in a larger supercell, of 160 atoms whose images lie 13.2 Å apart, and corrected them likewise. That changed their energies by −0.13 eV at +1, −0.12 eV at 0, −0.08 eV at −1, −0.16 eV at −2 and −0.22 eV at −3. The results include those changes, while the structures, the relaxation that follows a capture and any other state's energy are the first cell's. Counting from the valence-band top, the first cell alone gave (+1/0) at 2.04 eV; (0/−1) at 3.32 eV; (−1/−2) at 3.81 eV; (−2/−3) at 4.65 eV. A still larger cell might move the formation energy by up to as much again, either way.", "At a charge of +1, it has 3 N at 1.37 Å, where Si had 1 O at 1.62 Å and 3 N at 1.72 Å, and lies 0.6 Å off the site. At a charge of 0, with one unpaired electron and 60% of the atoms' spin on one N, it has 3 N at 1.41 Å, where Si had 1 O at 1.62 Å and 3 N at 1.72 Å, and lies 0.5 Å off the site. At a charge of −1, it has 1 O at 1.43 Å and 2 N at 1.47 to 1.50 Å, where Si had 1 O at 1.62 Å and 3 N at 1.72 Å, and lies 1.0 Å off the site. At a charge of −2, with one unpaired electron and 73% of the atoms' spin on one N, it has 2 N at 1.42 Å, where Si had 1 O at 1.62 Å and 3 N at 1.72 Å, and lies 1.3 Å off the site. At a charge of −3, it has 2 N at 1.45 to 1.56 Å, where Si had 1 O at 1.62 Å and 3 N at 1.72 Å, and lies 1.3 Å off the site, and one Si atom has moved 1.2 Å towards the defect's site.", "At a charge of −1 the defect can capture a hole from the valence-band top, which frees 3.36 eV. The atoms then move, by 7.0 amu^½ Å in mass-weighted distance, and give 1.71 eV to phonons, so the emission peaks at 1.65 eV. Of that relaxation, 0.28 eV is the correction for the cell's size, mostly for the ions' polarisation beyond it. The motion and its forces are only those within the cell. By the forces that set off that motion, the phonons' mean energy is 52 meV, and so the Huang–Rhys factor is 33. That makes the band 0.70 eV wide at half its height in the cold, and 0.80 eV at 300 K. The two states' parabolas cross 0.40 eV up, which is the classical barrier to capture without light. Any error in HSE06's gap passes into these energies. Stiff modes rule the phonons' mean energy, and far softer ones the atoms' motion, so that Huang–Rhys factor can't be trusted. The hole is taken from its band's edge, though by this method it first traps itself in this crystal, by 0.26 eV, which would lower the zero-phonon line by as much. In our tests in GaN, this method's emission peaks were 0.15 to 0.9 eV too low.", "A separate search, for the crystal's doping limits, found this defect lower in the first supercell, with a formation energy at the valence-band top of 7.79 eV at a charge of +2, 41.53 eV at −6 and 48.23 eV at −7. So which charges are stable isn't settled, nor is any level or energy that this undercuts.", "These numbers aren't settled, and are only for information. The charges that came out stable are +1, 0, −1, −2 and −3.", "The size correction reaches 3.1 eV in the first supercell, so the energy at a charge of −2 and −3 is less sure. Only the nearest neighbours are listed, so longer bonds may be left out. HSE06 often makes so wide a gap too narrow, by a few tenths of an eV or, in the widest, by over 2 eV, so levels may lie further from one edge or both than is given, and one just inside the true gap may be missed. The edges' error also passes into the formation energies of charged states, and of those with a shallow or localised carrier."]}, "run_times": {"this_property": ["Our DFT code, r²SCAN single point (10 atoms, 72 k-points): 4 s on 4 vCPUs (AMD EPYC).", "Our DFT code, HSE06 single point with band energies (10 atoms, 60 k-points, bands at 2 k-points): 28 s on 16 vCPUs (AMD EPYC).", "Our DFT code, r²SCAN single point with band energies (10 atoms, 180 k-points, bands at 4 k-points): 5 s on 4 vCPUs (AMD EPYC).", "Our DFT code, r²SCAN DFPT Γ-point phonons, permittivity and Born charges with their ground state (10 atoms, 72 k-points, further k-points of its own for the field's response): 14 s on 16 vCPUs (AMD EPYC).", "pydefect, finite-size charge corrections, 33 runs: 2 s each on 4 vCPUs, summing to 66 s.", "Its runs, timed or not, include those on the perfect crystal, and any on an element, but not those behind its hull of competing phases."]}}